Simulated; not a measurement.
{"formula": "EuNi2Si2N", "space_group": "I4/mmm", "property": "relaxed structure and formation energy", "method": {"name": "r²SCAN", "program": "dft", "known_error": "On alloys and other crystals with few anions or none in our tests, it missed measured formation enthalpies by 0.05 eV per atom and volumes by 1.5% on average. Its competing phases and elements may have used any of our builds. Put on one zero, their energies agreed within 0.13 meV per atom in nine of ten, but about one magnetic run in fifty ended in another state."}, "notes": ["A learned potential took the relaxation's first steps, and DFT finished it. No distortion of lower symmetry was looked for, except any that an order of spins or orbitals brings, so the crystal may be unstable against one.", "The hull is built from a list of measured and predicted phases of these elements, in the same method. Most of those were relaxed by a learned potential and then loosely by DFT, which in a few left the potential's cell as it was.", "In our tests the cohesive energies of 22 transition metals missed by 0.4 eV per atom on average, and a compound carries its elements' errors in proportion.", "The states at the Fermi level are averaged over about 0.1 eV.", "Our list of phases has no other structure of this formula, so none was compared.", "r²SCAN puts Eu's filled 4f levels too high, which narrows the gap of a compound of divalent Eu or closes it, and its volume can be 5% too small. It also binds trivalent Eu too weakly, by about 0.6 eV for each Eu atom beyond its usual error, in our test against measurement.", "r²SCAN can choose the wrong magnetic order in a metal."], "caution": "Some of these results are doubtful; see the notes after them.", "structure": {"cell": {"a": 3.765, "c": 11.88}, "sites": [["Eu", "2a", 0, 0, 0], ["Ni", "4d", 0, 0.5, 0.25], ["Si", "4e", 0, 0, 0.3546], ["N", "2b", 0, 0, 0.5]], "relaxed_in": "r²SCAN", "before_relaxation": {"source": "a calculated one, made by putting other elements into a structure from the Materials Project or the Crystallography Open Database and relaxing it with the learned potential PET-OMat", "space_group": "I4/mmm", "cell": {"a": 3.77, "c": 11.995}, "sites": [["Eu", "2a", 0, 0, 0], ["Ni", "4d", 0, 0.5, 0.25], ["Si", "4e", 0, 0, 0.3561], ["N", "2b", 0, 0, 0.5]]}}, "values": {"formation_energy_eV_per_atom": -0.892, "energy_above_hull_meV_per_atom": 6, "cohesive_energy_eV_per_atom": 5.16, "band_gap_eV": 0.0, "states_at_fermi_level_per_eV_per_atom": 0.36, "unenhanced_sommerfeld_coefficient_mJ_per_K2_per_mol_of_atoms": 0.86, "density_g_per_cm3": 6.7, "volume_Å3_per_atom": 14.03, "magnetic_order": "antiferromagnetic", "kind_of_order_is_decided_in_this_method": false, "net_moment_μB_per_formula_unit": 0.0, "dimensions_of_bonding": 3, "is_polar": false, "nearest_neighbours_Å": {"Si–N": 1.73, "Ni–Si": 2.26, "Eu–N": 2.66}, "neighbours": {"Eu": "4 N at 2.66 Å, 8 Si at 3.17 Å, 8 Ni at 3.52 Å and 4 Eu at 3.76 Å", "Ni": "4 Si at 2.26 Å and 4 Ni at 2.66 Å", "Si": "1 N at 1.73 Å, 4 Ni at 2.26 Å and 4 Eu at 3.17 Å", "N": "2 Si at 1.73 Å (180° apart) and 4 Eu at 2.66 Å [NSi₂Eu₄ octahedron]"}, "shortest_distances_of_other_pairs_Å": {"Si–Si": 3.46}, "lowest_mixture_of_other_formulas": [{"formula": "EuNi5Si3", "space_group": "Cmcm", "share_of_atoms": 0.326, "formation_energy_eV_per_atom": -0.637, "structure_is_by_analogy": true}, {"formula": "EuNi2Si2", "space_group": "I4/mmm", "share_of_atoms": 0.254, "formation_energy_eV_per_atom": -0.69, "structure_is_from": "the Materials Project"}, {"formula": "Eu2Si5N8", "space_group": "Pmn2_1", "share_of_atoms": 0.217, "formation_energy_eV_per_atom": -1.382}, {"formula": "EuNiSiN", "space_group": "P4/nmm", "share_of_atoms": 0.203, "formation_energy_eV_per_atom": -1.062, "structure_is_by_analogy": true}], "energy_above_that_mixture_meV_per_atom": 6}, "notes_on_the_results": {"notes": ["Through its 4 N, Eu shares edges with 4 Eu, and corners with 4 Eu (Eu–N–Eu 180°). That count leaves out Ni and Si.", "The formation energy is relative to distorted bcc Eu (antiferromagnetic in r²SCAN), ferromagnetic fcc Ni, diamond Si and N₂ molecules.", "The magnetic order is undecided, since the lowest states are too close to rank with confidence."]}, "run_times": {"relaxation_and_ground_state": ["The learned potential PET-OMat, first guess at the structure, which DFT may not use (6 atoms): 8 s on 4 vCPUs (AMD EPYC).", "r²SCAN single point, 8 runs (spin-polarised): from 6 s (6 atoms, 100 k-points) to 21 s (12 atoms, 196 k-points, light settings) on 4 vCPUs, summing to 99 s.", "r²SCAN single point, 2 runs (12 atoms, spin-polarised): 11 s (288 k-points, light settings) and 33 s (588 k-points) on 16 vCPUs (Intel Xeon).", "r²SCAN relaxation (6 atoms, 512 k-points, spin-polarised, 5 steps): 7 s on 16 vCPUs (Intel Xeon).", "r²SCAN single point with band energies (12 atoms, 588 k-points, bands at 419 k-points, spin-polarised): 57 s on 16 vCPUs (Intel Xeon).", "Together these used 36 vCPU-minutes."]}}